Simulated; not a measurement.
{"formula": "Rb3Y3NpS8", "space_group": "R-3m", "property": "orbital make-up of the electronic states", "method": {"name": "r²SCAN+rVV10, with Löwdin's projections of the states", "program": "our DFT code", "known_error": "In our tests on 61 crystals, our DFT code and VASP agreed within 0.05 eV on a centre and 1 point on a share nine times in ten, but another choice of orbitals often changes a share by 10 to 60% of itself, and typically moves a centre by 0.1 eV, or by 0.3 for an early metal's d and 0.7 for a metal's p."}, "notes": ["Our DFT code projects the states on free atoms' orbitals, made orthogonal by Löwdin's method, and our own script averages over energy, so counts and shares are approximate.", "A shell's centre is the mean energy of the middle 80% of its filled states, over all its element's atoms, and its marks are the means around their 10% and 90% points. Its count includes its share of the bonds, so a formally empty shell has one too.", "Energies are from the valence-band top, and states are counted down to −12 eV, or −17 for Rb 4p, Y 4d, Np 6d and S 3p. A shell may have gaps between its marks, so its centre is a mean and needn't be a level. Weight in a distant band can pull a mark far out, and the centre too.", "In reality the 5f states of Np are much changed by spin–orbit coupling and by correlation, which are left out, so their figures are only a rough guide.", "The shares of the highest filled and the lowest empty state are means over any states that are degenerate with them. Those within 0.3 eV can differ, since a flatter band nearby can outweigh that state.", "The rest of the states lies in shells that aren't named, such as most elements' outer s, or in no orbital, as between the atoms. Most metals' empty p shells aren't projected on, so their neighbours' counts and shares take in part of that weight.", "The d shells of Y and Np are wide enough to take in part of the neighbours' states, so their weight in the filled states can be too high.", "These states are calculated without spin–orbit coupling, which would split Rb 4p.", "The remaining notes are on the crystal's structure and ground state.", "A partly filled 5f shell has several states in r²SCAN, and a calculation can end in one that is up to 0.1 eV per atom above the lowest, with another gap and another ranking of the magnetic orders.", "The ground state's moments on neptunium are the spins alone, without the orbital moments that spin–orbit coupling brings. The real moments on neptunium, and their order, may be quite different, or they may vanish.", "r²SCAN puts the filled 5f levels of neptunium too high and the empty ones too low, so the real gap may be much wider than r²SCAN's.", "r²SCAN+rVV10 can choose the wrong magnetic order, or give one to a crystal that really has none."], "values": {"filled_shells": {"Rb 4p": {"electrons_per_atom": 6.0, "centre_eV": -10.41, "lower_mark_eV": -11.0, "upper_mark_eV": -10.2}, "Y 4d": {"electrons_per_atom": 1.7, "centre_eV": null, "lower_mark_eV": null, "upper_mark_eV": -1.4}, "Np 6d": {"electrons_per_atom": 2.3, "centre_eV": null, "lower_mark_eV": null, "upper_mark_eV": -1.7}, "Np 5f": {"electrons_per_atom": 3.9, "centre_eV": -0.5, "lower_mark_eV": -1.8, "upper_mark_eV": -0.1}, "S 3p": {"electrons_per_atom": 4.8, "centre_eV": -1.81, "lower_mark_eV": -2.9, "upper_mark_eV": -0.9}}, "shares_within_0.3_eV_of_the_valence_band_top_percent": {"Np 5f": 79, "S 3p": 18, "Y 4d": 2, "the rest": 1}, "shares_within_0.3_eV_of_the_conduction_band_bottom_percent": {"Np 5f": 78, "S 3p": 11, "Y 4d": 8, "the rest": 3}, "shares_of_the_highest_filled_state_percent": {"Np 5f": 75, "S 3p": 23, "Y 4d": 1, "the rest": 1}, "shares_of_the_lowest_empty_state_percent": {"Np 5f": 81, "Y 4d": 10, "S 3p": 6, "the rest": 3}}, "structure": {"cell": {"a": 8.034, "c": 23.134}, "sites": [["Rb", "9d", 0.5, 0, 0.5], ["Y", "9e", 0.5, 0, 0], ["Np", "3a", 0, 0, 0], ["S", "6c", 0, 0, 0.2694], ["S", "18h", 0.1642, 0.8358, 0.0631]], "relaxed_in": "r²SCAN+rVV10", "starting_structure": "a calculated one from the Alexandria database"}, "ground_state": {"method": "r²SCAN+rVV10", "program": "our DFT code", "energy_above_hull_meV_per_atom": null, "magnetic_order": "antiferromagnetic"}, "notes_on_the_results": {"notes": ["Part of Y 4d lies far down, among the s bands, which pull its lower mark down to −11.4 eV, and can pull its centre too, which comes out at −3.11 eV, so neither is given as a value.", "Part of Np 6d lies far down, among the s bands, which pull its lower mark down to −11.7 eV, and can pull its centre too, which comes out at −3.99 eV, so neither is given as a value.", "The highest energy at which Rb 4p holds most of the states is −10.02 eV, and the next band begins 6.45 eV above that.", "The remaining notes are on the crystal's structure and ground state.", "The spins lie 8.0 Å or more apart and hardly couple, so they would be paramagnetic at all but the lowest temperatures.", "The gap can differ in other magnetic orders that lie close in energy.", "The f electrons can settle in several states here, and a plain start needn't reach the lowest. So after a first relaxation and search of the magnetic orders, our DFT code searched for it, on coarse settings and with no symmetry imposed. The r²SCAN+rVV10 structure and order were then found again, starting from that search's orbitals, which have less symmetry than the structure that is given, as the final ones may. A lower state may still exist, as in a larger cell. The crystal isn't compared with competing phases, since their orbitals weren't searched in that way. The ground state wasn't run with spin–orbit coupling."]}, "run_times": {"this_property": ["Our DFT code, r²SCAN+rVV10 single point with density of states (30 atoms, 48 k-points, 320-point k-mesh for the density of states, spin-polarised): 20 min on 16 vCPUs (Intel Xeon)."]}}